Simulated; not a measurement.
{"formula": "Rb2IrF6", "space_group": "P-3m1", "property": "Mössbauer parameters", "of": {"nucleus": "193Ir"}, "method": {"name": "r²SCAN", "program": "dft", "known_error": "These runs use the DFT code's usual PAW data, as the ground state did."}, "notes": ["The hyperfine field rests on the calculated magnetic order, leaves out its orbital and dipolar parts, which can be as large, and isn't given as a value. It has hardly been tested at this nucleus, and may be several times off.", "Spin–orbit coupling is left out, which can move the gradients at and beside Ir. In our tests it moved some heavy elements' by next to nothing, and Bi's in Bi₂Se₃ by over half.", "The gradients are those of the magnetic state, whose order, uneven filling of the orbitals or slight distortion can give a site a gradient or an asymmetry that the structure's symmetry forbids.", "The gradient at Ir depends on how its open d shell is filled, which spin–orbit coupling, left out here, can change. In our tests on four salts of Fe with nearly degenerate d orbitals, the splittings were mostly 1.6 to 3 times too large.", "The remaining notes are on the crystal's structure and ground state.", "The magnetic orders were compared without spin–orbit coupling, which is strong on Ir, and can change which is lowest.", "r²SCAN can choose the wrong magnetic order, or give one to a crystal that really has none."], "caution": "The crystal's structure or ground state is in some doubt; see the notes after the results.", "values": {"sites": {"Ir": {"isomer_shift_mm_per_s": -1.6, "quadrupole_splitting_mm_per_s": 6.79, "Vzz_1e21_V_per_m2": 44.0, "asymmetry": 0, "Vzz_axis": "along c", "contact_hyperfine_field_T": null}}}, "structure": {"cell": {"a": 5.952, "c": 4.767}, "sites": [["Rb", "2d", "1/3", "2/3", 0.2887], ["Ir", "1a", 0, 0, 0], ["F", "6i", 0.1581, 0.8419, 0.7756]], "relaxed_in": "r²SCAN", "starting_structure": "a measured one from the Crystallography Open Database"}, "ground_state": {"method": "r²SCAN", "program": "dft", "energy_above_hull_meV_per_atom": 0, "magnetic_order": "antiferromagnetic"}, "notes_on_the_results": {"notes": ["The parameters are for atoms at rest. Velocities are for the γ ray of 73 keV. The splitting has the sign of eQVzz, for the ground level's tabulated quadrupole moment Q of +751 mb (Stone, IAEA, INDC(NDS)-0833, 2021).", "At Ir the calculation gives a contact hyperfine field of size 36.8 T.", "By Löwdin's projections in the DFT code, Ir's d orbitals hold 6.73 electrons, and dxy + dx²−y² − (dxz + dyz)/2 − dz² is +0.46, with z along the axis of Vzz. These counts move charge from anions to cations, so they compare only between sites with like neighbours, and to about 0.03 electron. A positive imbalance makes Vzz more positive, but uneven p orbitals, which aren't counted, often outweigh it.", "The isomer shift is against Ir metal, from the density at the nucleus by a straight line that is fitted to the measured shifts of 7 sites. So few sites make the known error itself unsure, and five of them are complex ions, which we calculated in salts of our own choice.", "The remaining notes are on the crystal's structure and ground state.", "Learned potentials relaxed some other structures of this formula and put them higher, and DFT didn't calculate them, so one may still be lower.", "Without a U, the gap in r²SCAN of a compound with moments on an open d shell can be several times too narrow.", "We don't give the band gap with spin–orbit coupling, which is in doubt."]}, "run_times": {"this_property": ["r²SCAN single point with electric field gradients (18 atoms, 192 k-points, spin-polarised): 98 s on 4 vCPUs (Intel Xeon).", "r²SCAN single point (18 atoms, 192 k-points, spin-polarised): 12 s on 16 vCPUs (AMD EPYC).", "Together these used 9.7 vCPU-minutes."]}}